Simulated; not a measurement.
{"film": "amorphous In–Zn oxide (In:Zn = 1:3)", "defect": "one added H", "method": "Plane-wave PAW DFT in VASP 6.6.1, with the potentials In_d, Ga_d_GW, Zn, O and H, at 450 eV, in a periodic amorphous cell of about 72 metal atoms, made self-consistent at the one k-point (¼, ¼, ¼). Each run begins with a rough one in PBEsol, which in a charged cell gives a BRMIX warning, as it starts from neutral atoms. Every run is a single point at a structure that r²SCAN relaxed in our DFT code, in a cell that a learned potential had quenched. A defect's structure is a minimum from a search about one site. It needn't be the lowest there, nor its charge the stable one. The cell has one defect for about 100 O, and a uniform background cancels any charge. Its O are matched to the perfect film's by the least movement, which also names any vacant site, and a distance from the defect is from the nearest of that site and its H. r²SCAN and LAK are meta-GGAs, and HSE06 is a screened hybrid. A quadrupole coupling, as NMR sees it, is C_Q = eQV_zz/h, where V_zz is the largest principal value in size of the electric field gradient at the nucleus, with the atoms at rest and no spin. η is that tensor's asymmetry, from 0 to 1, and near 1 the sign of C_Q means little. Q is 2.85783 for ²H, −25.58 for ¹⁷O, 772 for ¹¹⁵In, 107 for ⁷¹Ga and 122 for ⁶⁷Zn, in mb (Pyykkö, Mol. Phys. 116, 1328, 2018), the last good to 8%. The cores are frozen, so their polarisation is left out. The atoms described are any H, any hydroxyl's O, the nearest metal to any H on metal and, where electrons are trapped, the nearby metal or pair of metals whose spheres gain most s electrons in r²SCAN. Beside an H, those must also match the metals that hold the electrons in our DFT code. If that leaves no O or no metal, the most changed one is added, which is that within 4 Å whose 1s level the defect moves most, up or down. In, Ga and Zn count as bonded to O within 2.65, 2.35 and 2.5 Å, and to H within 2.45, 2.2 and 2.25, and H to O within 1.3.", "film's_making": "The film is modelled by 7 cubic, periodic and stoichiometric cells of 153 atoms, with no surface and no hydrogen of their own. A learned potential cooled each from a melt, at 30 K/ps from 1,900 to 700 K, at no pressure. Most compositions were cooled more slowly, but those like this one then tend to crystallise. 3 more of this film's cells were dropped for beginning to crystallise. r²SCAN relaxed the cells to zero pressure, though a cube keeps a shear stress of about 1 GPa, and aged them: it put a vacancy (neutral, and +2) or a proton at each O, or a hydride beside each metal atom, relaxed, undid that and relaxed again, and kept any form that was over 0.04 eV lower with no O–O or metal–metal bond. A wider search can still find lower ones. A sputtered or ALD film isn't made so, and its structure may differ.", "known_errors": "Against PySCF's r²SCAN with all electrons in 11 small molecules, the gradients at In, Ga and Zn were on average 10 to 12% too small with the usual potentials, and 2 to 4% with semicore ones, which free the next s and p shells. With either they were about 4% too small at O, and 3% too large at H. In four cells of amorphous InGaZnO₄, semicore potentials raised In's by 10%, Ga's by 9% and Zn's by 4%. No value here is corrected for that. In five defects' cells with the usual potentials, a cutoff of 600 eV or four k-points moved an element's in r²SCAN by under 1% on average. No larger cell was tried, and no second code has repeated a film.", "lab_check": "Against seven measured couplings of Zn, Ga and O in crystalline oxides and hydroxides, r²SCAN's median miss was 20%, which misses our bar of 15%, LAK's 20% and HSE06's 18%. r²SCAN's were 20 to 26% too small at three Ga, 43% at the one Zn, and up to 17% too large at three O. With semicore potentials, which we tried afterwards, its median miss was 18%. We found none at In or H, or in a film.", "series": "Quadrupole couplings: added H atoms in amorphous In–Zn oxide (In:Zn = 1:3)", "cell": {"name": "cell 2, site 141", "atoms_with_no_defect": "In18 Zn54 O81", "side_Å": 12.27, "film's_density_g/cm³": 6.03}, "charge": "−1", "hydrogen_is": "a hydroxyl", "atoms_within_4_Å_of_the_defect_or_described_below,_by_their_numbers_in_this_cell,_xyz_in_Å": "H 153: 0.00 0.00 0.00; O 136: -0.15 -0.94 0.34; O 77: -0.38 1.34 -0.77; In 6: -1.83 -0.75 -1.18; Zn 61: -0.23 -0.38 2.31; Zn 44: 1.29 -2.24 0.11; In 11: 1.22 1.02 -2.14; O 125: -0.19 -0.58 -2.62; Zn 36: -0.05 2.59 0.75; O 128: -0.93 1.42 2.10; Zn 42: 2.78 0.15 1.07; O 85: 2.73 1.04 -0.63; O 141: -3.02 -0.71 0.62; O 87: 1.66 -0.04 2.70; Zn 56: -2.79 1.11 1.30; O 107: 3.02 -1.76 0.67; In 5: -1.98 2.60 -1.61; O 120: -2.73 0.78 -2.34; Zn 70: 0.76 -2.21 -2.86; O 140: 0.81 -3.46 -1.29; O 117: 1.71 3.25 1.16; Zn 18: -2.56 -2.19 1.89; O 143: -1.23 -1.69 3.29; In 16: 5.00 -0.42 2.30", "about_this_form": ["In r²SCAN this form's highest filled level lies over the conduction edge or within 0.3 eV of it, so in a larger cell the band may take its electrons.", "Its H is bonded as at charge +1, and metals nearby trap the two further electrons. Except in Ga-rich films with no In, such forms nearly always lie over their site's form at +1 in HSE06, even with the Fermi level at the conduction edge."], "nuclei": [{"nucleus": "²H of atom 153", "is": "a hydroxyl's H", "neighbours_(and_how_many_O_each_metal_has)": "nearest O at 1.007 and 1.59 Å; its O has Zn at 1.96 Å (4 O), Zn at 2.06 Å (4 O), In at 2.27 Å (6 O)", "C_Q_MHz": {"r²SCAN": 0.176, "LAK": 0.172, "HSE06": 0.177}, "η": {"r²SCAN": 0.06, "LAK": 0.07, "HSE06": 0.06}}, {"nucleus": "¹⁷O of atom 136", "is": "a hydroxyl's O", "neighbours_(and_how_many_O_each_metal_has)": "Zn at 1.96 Å (4 O), Zn at 2.06 Å (4 O), In at 2.27 Å (6 O); H at 1.007 Å", "from_the_defect_Å": 1.01, "in_the_perfect_film": "Zn at 1.89 Å (4 O), Zn at 1.93 Å (4 O), In at 2.10 Å (6 O)", "moved_from_there_Å": 0.19, "in_the_perfect_film_in_r²SCAN": {"C_Q_MHz": 4.88, "η": 0.41}, "C_Q_MHz": {"r²SCAN": -3.64, "LAK": -4.02, "HSE06": -3.65}, "η": {"r²SCAN": 0.36, "LAK": 0.31, "HSE06": 0.4}}, {"nucleus": "¹¹⁵In of atom 16", "is": "a metal with a share of the trapped electrons", "neighbours": "O at 2.12, 2.14, 2.27 and 2.38 Å; nearest metal Zn at 2.61 Å", "from_the_defect_Å": 5.52, "in_the_perfect_film": "O at 2.09, 2.09, 2.10, 2.13 and 2.32 Å; nearest metal Zn at 2.94 Å", "moved_from_there_Å": 0.38, "s_electrons_gained_in_r²SCAN": 0.16, "in_the_perfect_film_in_r²SCAN": {"C_Q_MHz": -224, "η": 0.13}, "C_Q_MHz": {"r²SCAN": -216, "LAK": -237, "HSE06": -247}, "η": {"r²SCAN": 0.72, "LAK": 0.65, "HSE06": 0.62}}], "other_atoms_within_4_Å": {"columns": "the atom (and its neighbours), its distance from the defect in Å, C_Q in MHz in the perfect film in r²SCAN, the same here in r²SCAN, LAK and HSE06, and η here in r²SCAN", "rows": ["O 77 (In3Zn) 1.59 1.61 1.88 1.79 1.94 0.52", "In 6 (6 O) 2.30 157 -84 -84 -89 0.45", "Zn 61 (4 O) 2.36 8.1 17.4 17.8 18.1 0.85", "Zn 44 (4 O) 2.59 17.9 20.4 20.8 -21.6 0.99", "In 11 (5 O) 2.66 262 264 260 277 0.54", "O 125 (In2Zn2) 2.69 2.54 2.61 2.51 2.65 0.72", "Zn 36 (4 O) 2.70 25.4 25.6 26.2 25.9 0.36", "O 128 (InZn3) 2.70 -1.35 -1.62 -1.63 -1.61 0.36", "Zn 42 (3 O, was 4 O) 2.98 -27.8 22.6 21.4 20.6 0.86", "O 85 (InZn3) 2.99 3.33 -3.45 3.19 -3.61 0.97", "O 141 (InZn3) 3.17 1.53 1.49 1.40 1.60 0.56", "O 87 (Zn4) 3.17 -1.87 -1.46 -1.34 -1.42 0.42", "Zn 56 (4 O) 3.27 -14.6 -14.3 -14.6 -15.1 0.85", "O 107 (InZn3, was In2Zn3) 3.56 -2.44 0.99 0.87 0.90 0.45", "In 5 (5 O) 3.64 137 179 178 188 0.72", "O 120 (In2Zn2) 3.68 1.35 -1.54 1.46 -1.69 1.00", "Zn 70 (4 O) 3.69 18.1 17.9 18.4 18.3 0.46", "O 140 (Zn4) 3.78 5.19 5.56 5.23 5.75 0.12", "O 117 (Zn4) 3.85 -2.00 -2.24 -2.11 -2.27 0.58", "Zn 18 (4 O) 3.86 12.1 10.7 10.9 10.8 0.58", "O 143 (InZn3) 3.90 -1.27 -1.07 -1.00 -1.14 0.48"]}, "run_times": ["r²SCAN ground state, with core levels and field gradients, in VASP, 2 runs (153 to 154 atoms): 283 to 330 s each on 16 vCPUs (AMD EPYC, Intel Xeon).", "LAK ground state, with core levels and field gradients, in VASP (154 atoms): 394 s on 16 vCPUs (Intel Xeon).", "HSE06 ground state, with core levels and field gradients, in VASP (154 atoms): 2,776 s on 16 vCPUs (AMD EPYC)."]}